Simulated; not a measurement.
{"formula": "GdAg", "space_group": "Pm-3m", "property": "altermagnetism and spin splitting", "method": {"name": "r²SCAN", "program": "dft", "known_error": "Its classing of a given order agreed with a second analysis for all 137 antiferromagnets in our tests, so it is as sure as the calculated order and structure."}, "notes": ["The remaining notes are on the crystal's structure and ground state.", "r²SCAN can choose the wrong magnetic order in a metal."], "caution": "The crystal's structure or ground state is in some doubt; see the notes after the results.", "structure": {"cell": {"a": 3.658}, "sites": [["Gd", "1a", 0, 0, 0], ["Ag", "1b", 0.5, 0.5, 0.5]], "relaxed_in": "r²SCAN", "starting_structure": "a measured one from the Crystallography Open Database"}, "values": {"is_altermagnet": false, "largest_spin_moment_within_a_sphere_μB": 7.26}, "ground_state": {"method": "r²SCAN", "program": "dft", "energy_above_hull_meV_per_atom": 0, "magnetic_order": "antiferromagnetic"}, "notes_on_the_results": {"notes": ["In the calculated order, spins are opposed in 2/3 of the Gd–Gd pairs at 3.66 Å and in 2/3 at 5.17 Å. The real crystal's pattern can be another.", "It isn't an altermagnet, since a translation takes one spin's atoms to the other's, which makes the two spins' bands the same at every k-point. None of the orders that were searched is one.", "The remaining notes are on the crystal's structure and ground state.", "In its magnetic order, a distortion strains the crystal by up to 1.1%, which is averaged out in the structure that is given."]}}